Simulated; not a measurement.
{"formula": "CsI", "space_group": "Pm-3m", "property": "the band gap in LAK, TASK, mTASK or HLE17, semilocal stand-ins for a hybrid", "method": {"name": "a meta-GGA made for gaps, starting from the crystal as relaxed in r²SCAN+rVV10", "program": "VASP 6.6.1", "settings": {"functional": "HLE17"}, "run_in": "HLE17", "in_general": "Each meta-GGA is self-consistent on the ground state's structure and magnetic order, without spin–orbit coupling. In our tests against measured gaps, mean errors for s–p semiconductors and wide-gap insulators were: TASK +0.1 and −0.5 eV, mTASK +0.4 and +0.5, LAK −0.2 and −2.4, HLE17 −0.3 and −1.7, and r²SCAN −0.6 and −2.5. All were low for oxides with empty d shells, and TASK averaged −0.7 in oxides and fluorides. VASP gives the levels, and our own scripts find the band edges. Any check in GPAW calls Libxc through a wrapper of our own for LAK and HLE17, and makes some of its PAW files afresh.", "caveats": ["HLE17's authors scaled its exchange and correlation empirically, partly to match semiconductors' measured band gaps, and this crystal may have been among those used."]}, "values": {"band_gap_in_HLE17_in_eV": 5.29, "excess_of_the_least_direct_gap_over_the_band_gap_in_HLE17_in_eV": 0.09}, "structure": {"cell": {"a": 4.537}, "sites": [["Cs", "1a", 0, 0, 0], ["I", "1b", 0.5, 0.5, 0.5]], "relaxed_in": "r²SCAN+rVV10", "starting_structure": "a measured one from the Crystallography Open Database"}, "notes_on_the_results": {"notes": ["Band gap in HLE17, by VASP, on the structure that r²SCAN+rVV10 gave: 5.29 eV, indirect, from M to Γ. The least direct gap is 5.38 eV, at Γ.", "Band gap in r²SCAN+rVV10 itself, by our DFT code in the ground state: 4.53 eV, indirect, from M to Γ."]}, "run_times": {"this_calculation": ["VASP, HLE17 ground state and band-edge search (2 atoms, 5×5×5 k-mesh): 54 s on 16 vCPUs (AMD EPYC)."]}}